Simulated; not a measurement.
{"formula": "ZrCuGeAs", "space_group": "P4/nmm", "property": "surface energy and work function", "of": {"face": "(1 0 0)", "termination": "ZrCuGeAs, with ZrCuGeAs at 1.86 Å beneath it as cut"}, "method": {"name": "r²SCAN on a slab", "program": "dft", "known_error": "In our r²SCAN tests, work functions were 0.2 eV too low on average and up to 0.7 (37 faces of 16 crystals), and five elements' mean surface energies within 21% of measurement; compounds' are untested."}, "notes": ["The surface stress is rough: in our test on one face of a metal, it went from 0.8 to 1.9 N/m with the mesh and the thickness.", "The cut breaks 11.1 Zr–As (2.80 Å), 5.6 Cu–As (2.50 Å), 5.6 Cu–Cu (2.62 Å), 5.6 Ge–Ge (2.62 Å), 5.6 Zr–Cu (3.23 Å), 5.6 Zr–Ge (2.87 Å) and 5.6 Zr–Zr (3.71 Å) bonds per nm², for the two new faces together.", "The slab is bare and stoichiometric. A learned potential (PET-OMat) chose its cut and starting positions, from which r²SCAN relaxed it. A reconstruction may have been missed, and no other thickness was tried."], "structure": {"origin_choice": 2, "cell": {"a": 3.711, "c": 9.67}, "sites": [["Zr", "2c", 0.25, 0.25, 0.2733], ["Cu", "2a", 0.75, 0.25, 0], ["Ge", "2b", 0.75, 0.25, 0.5], ["As", "2c", 0.25, 0.25, 0.8263]], "relaxed_in": "r²SCAN", "starting_structure": "a calculated one from the Materials Project", "slab": {"atoms": 24, "thickness_A": 11.1, "surface_cell": {"a": 3.71, "b": 9.67, "gamma": 90.0}}}, "values": {"surface_energy_J_per_m2": 1.57, "work_function_eV": 4.49, "tensile_surface_stress_averaged_over_directions_N_per_m": 1.1, "outer_atoms_move_out_from_slab_middle_A": {"Zr": -0.25, "Cu": -0.25, "Ge": 0.06, "As": 0.14}}, "ground_state": {"method": "r²SCAN", "program": "dft", "energy_above_hull_meV_per_atom": 2, "magnetic_order": "none"}, "run_times": {"this_property": ["The learned potential PET-OMat, first guess at the structure, which DFT may not use (8 atoms): 14 s on 4 vCPUs (AMD EPYC).", "The learned potential PET-OMat, screening and relaxations of candidate slabs, 3 runs (at most 112 atoms): from 33 s (1 face) to 2.9 min (12 faces) on 16 vCPUs (AMD EPYC), summing to 4.1 min.", "r²SCAN relaxation in a fixed cell, 3 runs (cell with vacuum): from 15 s (16 atoms, 100 k-points, 4 steps) to 66 s (40 atoms, 28 k-points, 6 steps) on 16 vCPUs (AMD EPYC), summing to 2.1 min.", "r²SCAN single point, 3 runs (cell with vacuum): from 13 s (16 atoms, 225 k-points) to 42 s (24 atoms, 90 k-points) on 16 vCPUs (AMD EPYC), summing to 95 s.", "r²SCAN single point, 3 runs (8 atoms): from 25 s (1,575 k-points) to 1.9 min (1,595 k-points) on 4 vCPUs (AMD EPYC), summing to 3.1 min.", "Together these used 2.3 vCPU-hours.", "These runs were for 3 cuts of its faces together."]}}